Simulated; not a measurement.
{"formula": "Mg7In4Sn", "space_group": "P-3m1", "property": "optical response and colour of a metal", "method": {"name": "r²SCAN", "program": "dft", "known_error": "In our tests on 21 metals, its reflectance near 633 nm missed the measured one by 4 percentage points in the median, but by 19 to 28 in copper, TiN and AuAl₂, and in an earlier test by 38 in VN."}, "notes": ["The spectrum is that of independent particles, without local fields or spin–orbit coupling. The free electrons' damping isn't calculated, but taken as 0.1 eV. The transitions between bands are smeared by 0.1 eV, and their lifetimes, which would smooth peaks and dips, are left out.", "A reflectance is a flat surface's at normal incidence, and the colour is that of its mirror reflection in daylight. They and ε are means over polarisations. The film is free-standing and has that mean ε, and the sunlight is AM1.5G. The sphere is far smaller than the wavelength, and a value for a range is a mean over photon energy. The dip is the lowest clear local minimum from 390 to 750 nm, and its place is only rough.", "The lowest plasmon is taken as the first energy at which ε₁ rises through zero with an ε₂ under 2, or under 5 if that zero is sharp. The strongest peak of energy loss can lie far higher. Over 8 eV ε₁ often grazes zero, so the plasmon can be many eV wide, and another zero could have counted. Its energy hasn't been tested against measurement."], "values": {"unscreened_plasma_energy_of_free_electrons_eV": 7.16, "least_unscreened_plasma_energy_over_polarisations_eV": 5.48, "polarisation_of_plasmon_and_onset": "across c", "lowest_plasmon_eV": 11.52, "interband_onset_eV": null, "reflectance_percent": {"450 nm": 83, "550 nm": 80, "633 nm": 83, "650 nm": 84}, "permittivity_at_633_nm": {"ε1": -28, "ε2": 18}, "dip_in_reflectance": {"wavelength_nm": 530, "reflectance_percent": 79}, "interband_ε2": {"0.5 eV": 124, "0.75 eV": 35, "1 eV": 33, "1.25 eV": 50, "1.5 eV": 39, "2 eV": 17, "3 eV": 6.5, "5 eV": 1.5}, "plasmonic_quality_−ε1/ε2_at_633_nm": 1.6, "colour_CIELAB": {"L*": 92, "a*": 2, "b*": -2, "C*": 3}, "sunlight_absorbed_by_an_opaque_piece_percent": 16, "daylight_through_a_10_nm_film_percent": 17, "width_of_hyperbolic_range_eV": 0.0, "absorption_of_a_small_sphere_in_water_um2_per_um3": {"400 to 700 nm": 6.9, "700 to 1350 nm": 1.7}, "mean_interband_ε2_from_800_to_2500_nm": 46}, "structure": {"cell": {"a": 3.338, "c": 29.075}, "sites": [["Mg", "1a", 0, 0, 0], ["Mg", "2c", 0, 0, 0.2518], ["Mg", "2d", "1/3", "2/3", 0.1656], ["Mg", "2d", "1/3", "2/3", 0.4175], ["In", "2d", "1/3", "2/3", 0.6649], ["In", "2d", "1/3", "2/3", 0.9174], ["Sn", "1b", 0, 0, 0.5]], "relaxed_in": "r²SCAN", "starting_structure": "a calculated one from the Alexandria database"}, "ground_state": {"method": "r²SCAN", "program": "dft", "energy_above_hull_meV_per_atom": 87, "magnetic_order": "none"}, "notes_on_the_results": {"notes": ["The free electrons' plasma energy is 7.16 eV (7.9 across c and 5.5 along c). The plasmon is given for light polarised across c, where the crystal conducts best. With the transitions between bands, the lowest plasmon lies at 11.52 eV, where that polarisation's ε₁ rises through zero and ε₂, with the free electrons' part, is 0.08.", "Up to 8 eV, the mean ε₂ of the transitions between bands has a local peak of 48 at 1.3 eV. For light polarised across c, the ε₂ of the transitions between bands is already over 1 at 0.3 eV, the lowest energy that is looked at, so no onset is given. A clear window, in which it stays under 1 just above the plasmon, is looked for only where the plasmon lies under 5 eV.", "At 633 nm, depending on the polarisation, it reflects 85% across c and 80% along c, a contrast of 5 points.", "The absorption of a small sphere of it in water has no strong, clear peak between 0.5 and 5 eV, but rises to 109 μm² per μm³ by 5 eV. The sphere's plasmon needs ε₁ near −3.5 and a small ε₂.", "From 0.99 eV to 1.22 eV, ε₁ is negative for one polarisation and positive for another. But to count as hyperbolic it has to be larger in size than ε₂ in both, and no such range is 0.05 eV wide. Within that stretch it comes nearest at 1.08 eV, where ε is −72 + 39i across c and 23 + 45i along c."]}, "run_times": {"this_property": ["r²SCAN single point with independent-particle optics (12 atoms, 338 k-points, 151 bands, k·p interpolation between the k-points): 2.2 min on 4 vCPUs (Intel Xeon)."]}}